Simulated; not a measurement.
{"formula": "Rh5PdSn3", "space_group": "P6_3/mcm", "property": "Bader charges", "method": {"name": "r²SCAN, with Bader's analysis of the density", "program": "our DFT code", "known_error": "In our tests on over 100 crystals, our DFT code's and VASP's mean charges of an element differed by 0.01 e in the median, and by about 0.3 e at most, in perchlorates, where our DFT code's match a calculation with all the electrons."}, "notes": ["Sites are numbered by element in the order of the structure's list, and are given only where an element's atoms differ by 0.05 e or more.", "A Bader charge is not an oxidation state: in a salt it's usually smaller, and in an alloy it also counts how the atoms share the space.", "Our own script averages the atoms' charges, and gives any maximum of the density on a bond between two like atoms of a non-metal or metalloid to those atoms.", "Electrons between the atoms, as in an electride, count as an atom's unless the density has a maximum there.", "The values leave out spin–orbit coupling."], "structure": {"cell": {"a": 7.743, "c": 5.533}, "sites": [["Rh", "4d", "1/3", "2/3", 0], ["Rh", "6g", 0.3226, 0, 0.25], ["Pd", "2b", 0, 0, 0], ["Sn", "6g", 0.6539, 0, 0.25]], "relaxed_in": "r²SCAN", "starting_structure": "a calculated one from the Alexandria database"}, "values": {"mean_charges_e": {"Rh": -0.45, "Pd": -0.23, "Sn": 0.82}, "charges_of_unlike_sites_e": {"Rh1": -0.3, "Rh2": -0.54}, "mean_basin_volumes_Å3": {"Rh": 16.5, "Pd": 16.0, "Sn": 15.0}}, "ground_state": {"method": "r²SCAN", "program": "our DFT code", "energy_above_hull_meV_per_atom": 37, "magnetic_order": "none", "kind_of_order_is_decided_in_this_method": false}, "run_times": {"this_property": ["Our DFT code, r²SCAN single point with Bader charges (18 atoms, 441 k-points): 16 s on 16 vCPUs (Intel Xeon)."]}}